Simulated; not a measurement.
{"formula": "CsMn(CN)3", "space_group": "Fm-3m", "property": "orbital make-up of the electronic states", "method": {"name": "r²SCAN, with Löwdin's projections of the states", "program": "our DFT code", "known_error": "In our tests on 61 crystals, our DFT code and VASP agreed within 0.05 eV on a centre and 1 point on a share nine times in ten, but another choice of orbitals often changes a share by 10 to 60% of itself, and typically moves a centre by 0.1 eV, or by 0.3 for an early metal's d and 0.7 for a metal's p."}, "notes": ["Our DFT code projects the states on free atoms' orbitals, made orthogonal by Löwdin's method, and our own script averages over energy, so counts and shares are approximate.", "A shell's centre is the mean energy of the middle 80% of its filled states, over all its element's atoms, and its marks are the means around their 10% and 90% points. Its count includes its share of the bonds, so a formally empty shell has one too.", "What a shell has below the lowest energy that is counted, as in the 2s bands of N, O and F, is left out, so its count can be short.", "Energies are from the Fermi level, and states are counted down to −12 eV, or −17 for Cs 5p. A shell may have gaps between its marks, so its centre is a mean and needn't be a level. Weight in a distant band can pull a mark far out, and the centre too.", "Densities of states are of both spins, and are converged to about 5%, except beside narrow peaks and in dips. Those at the Fermi level are averaged over about 0.1 eV, so beside a steep edge they take in its tail.", "The empty d shell of Cs isn't projected on, though those of Ca, Sr and Ba are. So the other atoms' figures take in part of that weight, and can read up to about a fifth higher than they would beside one of those three.", "The rest of the states lies in shells that aren't named, such as most elements' outer s, or in no orbital, as between the atoms. Most metals' empty p shells aren't projected on, so their neighbours' counts and shares take in part of that weight.", "These states are calculated without spin–orbit coupling, which would split Cs 5p.", "The remaining notes are on the crystal's structure and ground state.", "Without a U, r²SCAN can turn an insulating salt or complex with moments into a metal.", "r²SCAN can give a metal moments that are too large, or that the real one lacks, and can choose the wrong order."], "values": {"filled_shells": {"Cs 5p": {"electrons_per_atom": 6.0, "centre_eV": -9.15, "lower_mark_eV": -9.3, "upper_mark_eV": -8.3}, "Mn 3d": {"electrons_per_atom": 5.6, "centre_eV": -2.83, "lower_mark_eV": -7.0, "upper_mark_eV": -0.5}, "C 2p": {"electrons_per_atom": 2.5, "centre_eV": -5.32, "lower_mark_eV": -7.8, "upper_mark_eV": -3.4}, "N 2p": {"electrons_per_atom": 3.8, "centre_eV": -5.74, "lower_mark_eV": -8.9, "upper_mark_eV": -3.2}}, "states_at_the_fermi_level_per_eV_per_atom": 0.2, "mean_states_per_eV_per_atom_in_ranges_from_the_fermi_level": {"−1.5 to 0 eV": 0.28, "−0.3 to 0 eV": 0.21, "0 to 0.3 eV": 0.14, "0 to 1.5 eV": 0.083}, "shares_at_the_fermi_level_percent": {"Mn 3d": 81, "C 2p": 12, "N 2p": 6, "the rest": 1}, "states_at_the_fermi_level_per_eV_per_atom_of_its_element": {"Mn 3d": 1.27, "C 2p": 0.063, "N 2p": 0.031}}, "structure": {"cell": {"a": 10.053}, "sites": [["Cs", "8c", 0.25, 0.25, 0.25], ["Mn", "4a", 0, 0, 0], ["Mn", "4b", 0.5, 0.5, 0.5], ["C", "24e", 0.1902, 0, 0], ["N", "24e", 0.3071, 0, 0]], "relaxed_in": "r²SCAN", "starting_structure": "a calculated one from the Materials Project"}, "ground_state": {"method": "r²SCAN", "program": "our DFT code", "energy_above_hull_meV_per_atom": 95, "magnetic_order": "ferromagnetic"}, "notes_on_the_results": {"notes": ["Within 1.5 eV of the Fermi level the density of states, per eV and atom and averaged over about 0.1 eV, is highest (0.76) at −1.20 eV. It stays above half of that from −1.38 to −1.02 eV. Within 1.5 eV of the Fermi level it is lowest (0.000) at +1.35 eV."]}, "run_times": {"this_property": ["Our DFT code, r²SCAN single point with density of states (16 atoms, 7×7×7 k-mesh, 13×13×13 k-mesh for the density of states, spin-polarised): 1.9 min on 16 vCPUs (Intel Xeon)."]}}